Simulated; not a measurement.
{"formula": "TaP4", "space_group": "C2/c", "property": "optical response and colour of a metal", "method": {"name": "r²SCAN", "program": "dft", "known_error": "In our tests on 21 metals, its reflectance near 633 nm missed the measured one by 4 percentage points in the median, but by 19 to 28 in copper, TiN and AuAl₂, and in an earlier test by 38 in VN."}, "notes": ["The spectrum is that of independent particles, without local fields or spin–orbit coupling. The free electrons' damping isn't calculated, but taken as 0.1 eV. The transitions between bands are smeared by 0.1 eV, and their lifetimes, which would smooth peaks and dips, are left out.", "A reflectance is a flat surface's at normal incidence, and the colour is that of its mirror reflection in daylight. They and ε are means over polarisations. The film is free-standing and has that mean ε, and the sunlight is AM1.5G. The sphere is far smaller than the wavelength, and a value for a range is a mean over photon energy.", "The lowest plasmon is taken as the first energy at which ε₁ rises through zero with an ε₂ under 2, or under 5 if that zero is sharp."], "values": {"unscreened_plasma_energy_of_free_electrons_eV": 3.73, "least_unscreened_plasma_energy_over_polarisations_eV": 3.19, "polarisation_of_plasmon_and_onset": "in the direction in which the crystal conducts best", "lowest_plasmon_eV": null, "interband_onset_eV": null, "reflectance_percent": {"450 nm": 40, "550 nm": 44, "633 nm": 43, "650 nm": 43}, "permittivity_at_633_nm": {"ε1": 9.0, "ε2": 13}, "interband_ε2": {"0.5 eV": 31, "0.75 eV": 21, "1 eV": 10, "1.25 eV": 9.9, "1.5 eV": 13, "2 eV": 13, "3 eV": 12, "5 eV": 14}, "colour_CIELAB": {"L*": 72, "a*": -2, "b*": 3, "C*": 4}, "sunlight_absorbed_by_an_opaque_piece_percent": 54, "daylight_through_a_10_nm_film_percent": 31, "width_of_hyperbolic_range_eV": 0.0, "absorption_of_a_small_sphere_in_water_um2_per_um3": {"400 to 700 nm": 12, "700 to 1350 nm": 6.7}, "mean_interband_ε2_from_800_to_2500_nm": 15}, "structure": {"cell": {"a": 5.391, "b": 11.426, "c": 6.008, "beta": 110.95}, "sites": [["Ta", "4e", 0, 0.0631, 0.25], ["P", "8f", 0.2198, 0.4071, 0.3168], ["P", "8f", 0.222, 0.273, 0.8123]], "relaxed_in": "r²SCAN", "starting_structure": "a calculated one from the Open Quantum Materials Database"}, "ground_state": {"method": "r²SCAN", "program": "dft", "energy_above_hull_meV_per_atom": 75, "magnetic_order": "none"}, "notes_on_the_results": {"notes": ["The free electrons' plasma energy is 3.73 eV (4.1 at 21° from c, 3.9 along b and 3.2 at 42° from a). The plasmon is given for light polarised in the direction in which the crystal conducts best. That polarisation's ε₁ first rises through zero at 1.06 eV, but with an ε₂ of 16 that is too damped to count as a plasmon. That polarisation has no plasmon up to 20 eV.", "Up to 8 eV, the mean ε₂ of the transitions between bands has a local peak of 15 at 4.6 eV. For light polarised in the direction in which the crystal conducts best, the ε₂ of the transitions between bands is already over 1 at 0.3 eV, the lowest energy that is looked at, so no onset is given.", "At 633 nm, by axis, ε is 1.1 + 16i at 6° from c, 12 + 14i along b and 14 + 8.5i nearly perpendicular to the bc plane. Depending on the polarisation, the reflectance runs from 38 to 49%, a contrast of 11 points.", "Between 0.5 and 5 eV, a small sphere of it in water absorbs with its most prominent peak at 1.08 eV, where its cross-section for each volume is 10 μm² per μm³ and ε is −2.3 + 8.0i for the polarisation that absorbs most. By 5 eV that cross-section has risen further, to 32. The sphere's plasmon needs ε₁ near −3.5 and a small ε₂.", "From 5.30 eV to 5.94 eV, ε₁ is negative for one polarisation and positive for another, and that is the widest of several such stretches. But to count as hyperbolic it has to be larger in size than ε₂ in both, and no such range is 0.05 eV wide. Within that stretch it comes nearest at 5.76 eV, where ε is −2.7 + 12i along b and 1.8 + 14i at 15° from a."]}, "run_times": {"this_property": ["r²SCAN single point with independent-particle optics (10 atoms, 420 k-points, 96 bands, k·p interpolation between the k-points): 21 s on 16 vCPUs (AMD EPYC)."]}}